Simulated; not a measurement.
{"formula": "Mg4NiO5", "space_group": "C2/m", "property": "surface energy and band edges", "of": {"face": "(2 0 1)", "termination": "half a plane of Ni, with O at 0.30 Å beneath it as cut"}, "method": {"name": "r²SCAN+U (U = 2.4 eV on Ni) on a slab, with HSE06 for the band edges that are marked so", "program": "dft", "known_error": "Magnets with a gap are untested, and on ten faces of other crystals ionisation energies were on average 0.8 eV too low in r²SCAN and 0.4 eV off in HSE06, and up to 1.7 and 1.1 too low. No slab in those tests had a U."}, "notes": ["The slab was started in the crystal's magnetic order, and no other was tried at the face.", "The band edges are the crystal's own, and leave out the face's states in the gap.", "The moments are sizes, for each element's outermost atoms, however deep those lie. Each is within a sphere whose radius is about 0.4 of its atom's shortest bond, so a change in that bond at the face changes the value by that alone.", "The cut leaves half of one plane on each side, and a face that ends in a whole plane can have very different values.", "The cut breaks 19.1 Mg–O (2.08 to 2.11 Å) and 9.5 Ni–O (2.11 Å) bonds per nm², for the two new faces together.", "With a U, the d or f electrons at a face may have several states, and no other was sought.", "The slab is bare and stoichiometric. A learned potential (PET-OMat) chose its cut and starting positions, from which r²SCAN+U relaxed it, with its middle held. A reconstruction may have been missed.", "The remaining notes are on the crystal's structure and ground state.", "In our tests on oxides of divalent Mn or Ni, the gap in r²SCAN with a U was mostly too narrow, by up to 1.8 eV.", "r²SCAN+U can choose the wrong magnetic order, or give one to a crystal that really has none."], "caution": "The crystal's structure or ground state is in some doubt; see the notes after the results.", "values": {"surface_energy_J_per_m2": 1.53, "ionisation_energy_eV": 5.11, "electron_affinity_eV": 1.1, "ionisation_energy_hse06_eV": 5.69, "electron_affinity_hse06_eV": 0.43, "gap_at_face_eV": 2.9, "empty_surface_states_below_conduction_bottom_eV": 1.11, "tensile_surface_stress_averaged_over_directions_N_per_m": 1.6, "outer_atoms_move_out_from_slab_middle_A": {"Ni": -0.08}, "moment_within_spheres_of_topmost_atoms_μB": {"Ni": 1.53}, "their_moment_within_spheres_in_the_crystal_μB": {"Ni": 1.69}}, "structure": {"cell": {"a": 9.839, "b": 2.972, "c": 7.266, "beta": 119.47}, "sites": [["Mg", "4i", 0.202, 0, 0.8004], ["Mg", "4i", 0.4017, 0, 0.6031], ["Ni", "2a", 0, 0, 0], ["O", "2c", 0, 0, 0.5], ["O", "4i", 0.2006, 0, 0.3014], ["O", "4i", 0.3985, 0, 0.1004]], "relaxed_in": "r²SCAN+U (U = 2.4 eV on Ni)", "starting_structure": "a calculated one from the Alexandria database", "slab": {"atoms": 120, "thickness_A": 17.6, "surface_cell": {"a": 5.94, "b": 10.69, "gamma": 82.0}}}, "ground_state": {"method": "r²SCAN+U", "program": "dft", "energy_above_hull_meV_per_atom": 6, "magnetic_order": "ferromagnetic", "kind_of_order_is_decided_in_this_method": false}, "notes_on_the_results": {"notes": ["The remaining notes are on the crystal's structure and ground state.", "The magnetic order is undecided, since the lowest states are too close to rank with confidence.", "The gap depends on the order: in r²SCAN+U and on the same k-points, another state, with opposed spins and no net moment, has a gap that is 0.05 eV wider."]}, "run_times": {"this_property": ["The learned potential PET-OMat, first guess at the structure, which DFT may not use (10 atoms): 9 s on 4 vCPUs (Intel Xeon).", "The learned potential PET-OMat, screening and relaxations of candidate slabs, 3 runs (at most 96 atoms): from 30 s (1 face) to 1.8 min (18 faces) on 16 vCPUs, summing to 3.1 min.", "r²SCAN+U relaxation in a fixed cell, 6 runs (spin-polarised, cell with vacuum): from 48 s (50 atoms, 9 k-points, 4 steps) to 3.9 min (120 atoms, 6 k-points, 4 steps) on 16 vCPUs (Intel Xeon), summing to 11 min.", "r²SCAN+U single point, 10 runs (spin-polarised): from 21 s (20 atoms, 72 k-points) to 3.9 min (80 atoms, 16 k-points, cell with vacuum) on 16 vCPUs (Intel Xeon), summing to 14 min.", "r²SCAN+U single point, 2 runs (10 atoms, spin-polarised): 27 s (168 k-points) and 32 s (192 k-points) on 4 vCPUs (Intel Xeon).", "r²SCAN+U single point with band energies, 3 runs (spin-polarised, cell with vacuum): from 3.0 min (80 atoms, 14 k-points, bands at 27 k-points) to 8.4 min (120 atoms, 8 k-points, bands at 22 k-points) on 16 vCPUs (Intel Xeon), summing to 17 min.", "r²SCAN+U single point with band energies, 2 runs (10 atoms, bands at 1 k-point, spin-polarised): 13 s (81 k-points) and 16 s (108 k-points) on 4 vCPUs (Intel Xeon).", "HSE06 single point with band energies (10 atoms, 81 k-points, bands at 7 k-points, spin-polarised): 29 s on 16 vCPUs (Intel Xeon).", "HSE06 single point, 3 runs (spin-polarised, cell with vacuum): from 2.3 min (50 atoms, 5 k-points) to 16 min (80 atoms, 6 k-points) on 16 vCPUs (Intel Xeon), summing to 21 min.", "Together these used 18 vCPU-hours.", "These runs were for 3 cuts of its faces together."]}}